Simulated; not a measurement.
{"material": "amorphous Ga₀.₅Ge₀.₅O₁.₅N₀.₁₇ on 4H-SiC", "family": "amorphous insulators on GaN and silicon carbide", "design": {"channel": "4H-SiC", "host": "Ge", "guest": "Ga", "share": 0.5, "nitrogen": 0.1}, "what": "band alignment of amorphous Ga₀.₅Ge₀.₅O₁.₅N₀.₁₇ on 4H-SiC(0001)", "method": "The line-up is the mean of 10 stacks in r²SCAN, and the insulator's edges are the median of 4 vibrating cells in dielectric-dependent PBE0. All were quenched with the learned potential PET-MAD. The channel's edges are HSE06's, with spin–orbit coupling. The code is our DFT code, but for the channel's lattice and spin–orbit shift and the permittivity, which are VASP's. The interfaces are abrupt, with no interlayer. A stack has a gap if r²SCAN gives it over 0.3 eV at its one k-point. The others are averaged in, and the barriers are unsound if they are the majority. VASP is version 6.6.1, in our patched build r9 for the channel, and its unpatched build for the permittivity. Stacks and cells of the glass are tested by their structures, with limits of our own, and those that fail are left out of the means. A stack fails if no chain of bonds leads through its insulator, if it holds a molecule of N₂, or if it partly crystallised. A cell of the glass fails for either of the last two reasons, and also counts as partly crystallised if neighbouring cations' bond-order vectors q₆ overlap by over 0.5 on average. One with a bond between two anions is also run in r²SCAN on 2×2×2 k-points, and fails unless it has a gap of at least 0.5 eV there. Any that fail several tests are counted under only one. The method's own check against measurements was made without these tests. The optical permittivity is from r²SCAN in VASP.", "check_against_measurements": {"summary": "Barriers for holes were compared with 18 photoemission values from three groups, mostly of simple oxides on GaN. A change of insulator within one group's values was 0.63 eV off, against 1.03 eV for predicting no change, but among the metal oxides alone it was hardly better than predicting no change. Barriers for electrons failed the same check (1.6 eV off, no better than no change), and oxynitrides, the interface's own dipole and the other properties are unchecked.", "properties": {"barrier for holes": {"bar": "missed, with an error in a change of 0.63 eV, where 0.5 was allowed and predicting no change gives 1.03", "least_change_taken_as_resolved": "0.65 eV"}}, "failed": {"barrier for electrons": "an error in a change of 1.63 eV, against a bar of 0.50 and 1.60 for predicting no change"}}, "known_limit": "Against 12 measured cases on GaN and SiC, ten of this method's conduction edges were within about 0.8 eV, as often high as low. MgO's was about 3 eV too low, and that of an oxide of Al and Ti 1.5 eV too high. So a change in the barrier for electrons between insulators was no better than predicting none.", "caveats": ["By our own rule, a cell is partly crystallised if its cations' strongest Bragg peak is over half a perfect crystal's. Glassy ones have 0.15 to 0.4 of it, and some lie between.", "The hybrid's gaps of these glasses can miss those of real films by about 2 eV either way. Silica's is 9.9 eV against a measured 8.9 (Afanas'ev and Stesmans, 2000), and MgO's barriers on GaN are 2.3 eV for holes and 0.1 for electrons, against a measured 1.2 and 2.8 (Supardan and colleagues, 2019)."], "percent_of_stacks_with_a_gap": 90.0, "channel_gap_ev": 3.137, "values": {"electron_barrier_ev": -0.643, "hole_barrier_ev": 2.535, "insulator_gap_ev": 5.03, "density_g_cm3": 4.189, "optical_permittivity": 3.101}, "standard_errors_of_sampling": {"electron_barrier_ev": 0.118, "hole_barrier_ev": 0.155, "insulator_gap_ev": 0.162, "density_g_cm3": 0.142, "optical_permittivity": 0.1}, "tests_of_the_structures": {"stacks": {"calculated": 10, "passed": 10}, "cells_of_the_glass": {"calculated": 6, "passed": 4, "with_too_small_a_gap": 2}}, "definitions": "The barrier for holes is the channel's valence edge less the insulator's, and that for electrons is the insulator's conduction edge less the channel's. By our own rule, the glass's valence edge passes over one filled level for every 20 anions, which in oxides usually puts it 0.2 to 0.7 eV under the highest, and with nitrogen can put it further. Its conduction edge passes over up to as many empty levels that are spread over fewer than ten atoms.", "run_times": ["r²SCAN and HSE06 on the channel's crystal in our DFT code (8 atoms): 8 s on 16 vCPUs (Intel Xeon).", "melt, quench and vibrations of the glass with PET-MAD, 6 runs (117 atoms): 1,190 to 2,198 s each on 4 vCPUs (AMD EPYC, Intel Xeon).", "r²SCAN relaxation of the glass in our DFT code, 6 runs (117 atoms): 355 to 1,028 s each on 16 vCPUs (Intel Xeon).", "levels of the glass in our DFT code, once with HSE06 and twice with dielectric-dependent PBE0, 6 runs (117 atoms): 495 to 1,225 s each on 16 vCPUs (Intel Xeon).", "melt and quench of the insulator on the channel with PET-MAD, 10 runs (291 atoms): 670 to 5,398 s each on 16 vCPUs (AMD EPYC, Intel Xeon).", "r²SCAN relaxation of the stack in our DFT code, 10 runs (387 atoms): 245 to 1,407 s each on 16 vCPUs (Intel Xeon).", "r²SCAN bands of the glass on 2×2×2 k-points in our DFT code, 2 runs (117 atoms): 37 to 101 s each on 16 vCPUs (AMD EPYC)."]}